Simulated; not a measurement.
{"formula": "LiVO(PO4)·2H2O", "space_group": "Cmce", "property": "magnetic ordering temperature, exchange couplings and magnons", "method": {"name": "r²SCAN+U (U = 1 eV on V) fit to collinear orders' energies, with a classical Monte Carlo", "program": "The DFT code and UppASD 6.0.2", "known_error": "On oxides and fluorides with a U it was mostly too low, and came within a quarter of the measured ordering temperature for 7 of 9 in our first test but only 1 of 11 in a second, where it gave 0.1 to 2 times the measured one, and it was far too high for a ferromagnetic iodide."}, "notes": ["These values belong to the calculated collinear order, which may well not be the real one, and another order would have others.", "The couplings are from the energies of collinear orders, with the relaxed crystal held. 14 runs were made, in cells of up to 112 atoms. The k-meshes have 9 to 18 points.", "The model leaves out anisotropy, which can hold a collinear order against a small gain.", "The Curie–Weiss temperature is much rougher than an ordering temperature, and can have the wrong sign where couplings compete.", "A coupling's neighbours are the number of such pairs that an atom of its first site has, on average.", "With the same couplings, quantum spins S would have mean-field and Curie–Weiss temperatures (S + 1)/S times as large as these classical ones.", "With a U the couplings and magnons may still be too strong. Classical spins order too low, which can hide that in the temperature.", "The remaining notes are on the crystal's structure and ground state.", "r²SCAN+U can choose the wrong magnetic order, or give one to a crystal that really has none.", "A U can give moments to a compound with one d electron that really has none, as it does the metal SrVO₃, and VO₂, whose ions really pair."], "caution": "Some of these results are doubtful; see the notes after them.", "structure": {"cell": {"a": 8.984, "b": 8.997, "c": 12.684}, "sites": [["Li", "8f", 0, 0.1211, 0.0662], ["V", "8f", 0, 0.1206, 0.7092], ["H", "16g", 0.0835, 0.1472, 0.4632], ["H", "16g", 0.2278, 0.0177, 0.939], ["P", "8e", 0.25, 0.1262, 0.25], ["O", "8d", 0.1638, 0, 0], ["O", "8f", 0, 0.1056, 0.8337], ["O", "8f", 0, 0.1675, 0.5096], ["O", "16g", 0.1485, 0.2202, 0.1794], ["O", "16g", 0.1574, 0.0293, 0.327]], "relaxed_in": "r²SCAN+U (U = 1 eV on V)", "starting_structure": "a measured one from the Crystallography Open Database"}, "values": {"curie_temperature_K": null, "mean_field_temperature_K": null, "curie_weiss_temperature_K": 1.0, "model_keeps_the_order": false, "magnon_bandwidth_meV": null, "mean_spins_with_what_they_induce_μB": {"V": 1.0}, "chief_couplings": [{"pair": "V–V", "distance_Å": 4.61, "neighbours": 2, "J_meV": 0.36}, {"pair": "V–V", "distance_Å": 4.61, "neighbours": 2, "J_meV": 0.28}, {"pair": "V–V", "distance_Å": 5.73, "neighbours": 1, "J_meV": 0.01}, {"pair": "V–V", "distance_Å": 6.36, "neighbours": 4, "J_meV": -0.25}]}, "ground_state": {"method": "r²SCAN+U", "program": "dft", "energy_above_hull_meV_per_atom": 16, "magnetic_order": "ferromagnetic", "kind_of_order_is_decided_in_this_method": false}, "notes_on_the_results": {"notes": ["They are fitted to E = −Σ J e·e over pairs of unit vectors, so a positive J favours parallel spins. There are 7 couplings, out to 7.7 Å, which take in those of longer bonds. Of the couplings, 3 are too small to tell from none, and taken as none. The fit misses the energies by 0.01 meV per spin, where those energies span 1.7 meV per spin. One of the orders lies 0.45 meV per spin below the calculated order.", "All of one atom's couplings add up to: V +0.26 meV.", "Cooled in UppASD, the model ends in another collinear order, 0.46 meV per spin below this order. That gain is 77.7% of the cooled state's energy. In that state the V–V pairs at 4.61 Å that are parallel in this order have a mean cosine of 0.00, and the V–V pairs at 6.36 Å that are parallel in this order have a mean cosine of −1.00.", "In a classical Monte Carlo (UppASD) the cooled state orders at 2.4 K, against 4.6 K in mean field. Since that state isn't the collinear order that was calculated, neither of its temperatures is given as a value. In one direction its order has next to no stiffness, since its layers or chains are hardly coupled or since couplings cancel, and a lone layer or chain of such spins never quite orders. So the Monte Carlo's figure is only an estimate: the temperature at which the order spreads across the finite sample that was simulated, or across one of its layers. Whether and where the real crystal orders would depend on its anisotropy and on quantum fluctuations, which are left out.", "The remaining notes are on the crystal's structure and ground state.", "The magnetic order is undecided, since the lowest states are too close to rank with confidence.", "The gap depends on the order: in r²SCAN+U and on the same k-points, another state, with opposed spins and no net moment, has a gap that is 0.28 eV wider."]}, "run_times": {"this_property": ["r²SCAN+U single point, 14 runs (spin-polarised): from 10 s (56 atoms, 18 k-points) to 41 s (112 atoms, 12 k-points) on 16 vCPUs (AMD EPYC), summing to 6.4 min.", "UppASD, classical Heisenberg Monte Carlo temperature scan with the model's ground state (4 spins and 18 couplings per cell, supercells of some thousands of spins): 39 s on 16 vCPUs (Intel Xeon).", "Together these used 1.9 vCPU-hours."]}}